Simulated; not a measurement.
{"formula": "Li8PtO6", "space_group": "R-3", "property": "orbital make-up of the electronic states", "method": {"name": "r²SCAN, with Löwdin's projections of the states", "program": "our DFT code", "known_error": "In our tests on 61 crystals, our DFT code and VASP agreed within 0.05 eV on a centre and 1 point on a share nine times in ten, but another choice of orbitals often changes a share by 10 to 60% of itself, and typically moves a centre by 0.1 eV, or by 0.3 for an early metal's d and 0.7 for a metal's p."}, "notes": ["Our DFT code projects the states on free atoms' orbitals, made orthogonal by Löwdin's method, and our own script averages over energy, so counts and shares are approximate.", "A shell's centre is the mean energy of the middle 80% of its filled states, over all its element's atoms, and its marks are the means around their 10% and 90% points. Its count includes its share of the bonds, so a formally empty shell has one too.", "What a shell has below the lowest energy that is counted, as in the 2s bands of N, O and F, is left out, so its count can be short.", "Energies are from the valence-band top, and states are counted down to −12 eV. A shell may have gaps between its marks, so its centre is a mean and needn't be a level. Weight in a distant band can pull a mark far out, and the centre too.", "The shares of the highest filled and the lowest empty state are means over any states that are degenerate with them. Those within 0.3 eV can differ, since a flatter band nearby can outweigh that state.", "The rest of the states lies in shells that aren't named, such as most elements' outer s, or in no orbital, as between the atoms. Most metals' empty p shells aren't projected on, so their neighbours' counts and shares take in part of that weight.", "These states are calculated without spin–orbit coupling, which would split Pt 5d.", "The remaining notes are on the crystal's structure and ground state.", "In our tests on compounds of Rh, Ir, Pd, Pt or Au with oxygen or a halogen, the gap in r²SCAN was typically 30 to 50% narrower than HSE06's, which may itself be too wide."], "structure": {"cell": {"a": 5.391, "c": 14.95}, "sites": [["Li", "6c", 0, 0, 0.3424], ["Li", "18f", 0.0172, 0.3158, 0.2158], ["Pt", "3a", 0, 0, 0], ["O", "18f", 0.0122, 0.3168, 0.0803]], "relaxed_in": "r²SCAN", "starting_structure": "a calculated one from the Materials Project"}, "values": {"filled_shells": {"Pt 5d": {"electrons_per_atom": 7.7, "centre_eV": -3.6, "lower_mark_eV": -5.5, "upper_mark_eV": -0.3}, "O 2p": {"electrons_per_atom": 5.3, "centre_eV": -2.75, "lower_mark_eV": -5.2, "upper_mark_eV": -1.0}}, "shares_within_0.3_eV_of_the_valence_band_top_percent": {"O 2p": 58, "Pt 5d": 39, "the rest": 3}, "shares_within_0.3_eV_of_the_conduction_band_bottom_percent": {"Pt 5d": 46, "O 2p": 41, "the rest": 13}, "shares_of_the_highest_filled_state_percent": {"O 2p": 60, "Pt 5d": 38, "the rest": 2}, "shares_of_the_lowest_empty_state_percent": {"Pt 5d": 46, "O 2p": 38, "the rest": 16}}, "ground_state": {"method": "r²SCAN", "program": "our DFT code", "energy_above_hull_meV_per_atom": 0, "magnetic_order": "none"}, "run_times": {"this_property": ["Our DFT code, r²SCAN single point with density of states (15 atoms, 6×6×6 k-mesh, 13×13×13 k-mesh for the density of states): 11 s on 16 vCPUs (AMD EPYC)."]}}